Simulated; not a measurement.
{"formula": "AgInZrS4", "space_group": "Imma", "property": "spin–orbit splittings at the band edges", "method": {"name": "r²SCAN with spin–orbit coupling", "program": "dft", "known_error": "In our tests on 11 semiconductors with no atom heavier than tellurium, r²SCAN's split-off energies were typically 5% under the measured ones (in Carrier and Wei, arXiv:cond-mat/0403409), while its gaps are usually too narrow, and its spin splittings have had only one test against measurement (Sakano et al., arXiv:1205.3005)."}, "notes": ["The bands, and so the gap, were made self-consistent with spin–orbit coupling, with no atom moved.", "The crystal has an inversion, which with time reversal keeps every level twofold, so no band's spins are split.", "The remaining notes are on the crystal's structure and ground state.", "r²SCAN puts Cu's and Ag's filled d levels too high, so such a compound's gap is typically 0.6 to 1.1 eV too narrow, and can close."], "structure": {"cell": {"a": 7.541, "b": 7.606, "c": 11.089}, "sites": [["Ag", "4e", 0, 0.25, 0.621], ["In", "4a", 0, 0, 0], ["Zr", "4c", 0.25, 0.25, 0.25], ["S", "8h", 0, 0.0195, 0.2469], ["S", "8i", 0.2334, 0.25, 0.0151]], "relaxed_in": "r²SCAN", "starting_structure": "a calculated one from the Alexandria database"}, "values": {"r²SCAN_gap_without_the_coupling_eV": 0.91, "r²SCAN_gap_with_the_coupling_eV": 0.9, "valence_top_at": "Γ", "conduction_bottom_at": "Γ", "valence_spin_splitting_meV": 0, "valence_spin_splitting_coefficient_α_eV_Å": 0, "conduction_spin_splitting_meV": 0, "conduction_spin_splitting_coefficient_α_eV_Å": 0}, "ground_state": {"method": "r²SCAN", "program": "dft", "energy_above_hull_meV_per_atom": 17, "magnetic_order": "none"}, "notes_on_the_results": {"notes": ["Without the coupling, the valence edge at Γ has three levels within 111 meV. With it, the second pair of levels there lies 48 meV lower than the first, and the third 111 meV lower. The closest fit to one threefold level has a split-off energy of 4.1 meV. That doesn't count as a value, since unrelated levels can fit so small an energy by chance.", "Without the coupling, the conduction edge isn't a threefold level that lies clear of the other bands, so it gets no split-off energy."]}, "run_times": {"this_property": ["r²SCAN+SOC single point with band energies (14 atoms, 48 k-points, with a search for the band edges over many further k-points): 20 s on 16 vCPUs (AMD EPYC)."]}}